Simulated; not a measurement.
{"formula": "SrSnV2O8", "space_group": "C2/c", "property": "point defect", "of": {"defect": "Li on Sr's site"}, "method": {"name": "r²SCAN supercell at one k-point, searched from several starting structures in PBEsol, corrected for its size, and set against HSE06's band edges", "program": "VASP 6.6.1, with our DFT code for the band edges and the permittivity, and pydefect 0.10.1 for the correction", "known_error": "Twenty-four acceptors' levels were 0.26 eV from measured ones on average, and mostly too deep, and localised holes were up to 0.8 eV too deep; formation energies were 0.5 eV off for Schottky and Frenkel pairs, nearly all in halides, and a like calculation of neutral oxygen vacancies was 0.8 eV off."}, "notes": ["Charges from +1 to −1 were calculated, in a supercell of 96 atoms whose images lie 10.3 Å apart. There, at one mean-value k-point, away from Γ, VASP relaxed nine defect structures with PBEsol, and then, with r²SCAN, the best at each charge that the defect held. A relaxation stops, often at its first step in the second functional, once it is predicted to gain under 4 meV more in the first or 8 meV in the second, and that gain is counted. One that runs out of steps may have up to 50 meV left. The size correction (after Kumagai and Oba) uses a static permittivity of 7.3 to 10.4 by axis.", "Each charge's spin was chosen at a k-point that splits degenerate levels, and in PBEsol unless another came close there, so a higher one may be the true one. Only the nearest neighbours are listed, so longer bonds may be left out. In such a compound of V, HSE06's gap may be too wide as well as too narrow, and the levels' depths err with it. The edges' error also passes into the formation energies of charged states, and of those with a shallow or localised carrier.", "The remaining notes are on the crystal's structure and ground state.", "In our tests on thirteen oxides of pentavalent V, the gap in r²SCAN was from 13% narrower than the measured one to 30% wider, and more often wider."], "caution": "Some of these results are doubtful; see the notes after them.", "structure": {"cell": {"a": 16.718, "b": 5.669, "c": 8.583, "beta": 118.91}, "sites": [["Sr", "4e", 0, 0.6724, 0.25], ["Sn", "4c", 0.25, 0.25, 0], ["V", "8f", 0.1404, 0.2327, 0.2611], ["O", "8f", 0.0396, 0.2804, 0.087], ["O", "8f", 0.1375, 0.0408, 0.8557], ["O", "8f", 0.1589, 0.4722, 0.4033], ["O", "8f", 0.2254, 0.2254, 0.2083]], "relaxed_in": "r²SCAN", "starting_structure": "a guess, made by putting other elements into another crystal's structure, and relaxing or resizing it with learned potentials"}, "values": {"host_band_gap_eV": 4.86, "stable_charges": [0, -1], "further_charges_may_be_stable": true, "transition_levels": [{"charges": "0/-1", "above_valence_band_eV": 1.23, "below_conduction_band_eV": 3.63, "kind": "hole localised at the defect"}], "formation_energy_with_fermi_level_at_valence_band_top_eV": {"0": 2.48, "-1": 3.71}, "formation_energy_with_fermi_level_in_mid_gap_eV": 1.28, "growth_for_these_energies": {"favours_the_defect": "most", "chemical_potentials_from_elements_at_0_K_eV": {"Li": -3.41, "Sr": -7.03}, "in_equilibrium_with": ["O₂ gas at 1000 K and 1 bar", "solid SnO₂ from the Materials Project", "solid LiVO₃ from the Materials Project", "solid Li₅V₁₂O₃₂ from the Materials Project"]}, "unpaired_electrons": {"0": 1, "-1": 0}, "capture_of_a_carrier": {"charge_before": 0, "captures": "electron", "zero_phonon_line_eV": 3.63, "relaxation_energy_eV": 0.85, "mean_phonon_energy_meV": 80, "huang_rhys_factor": 10.6, "classical_barrier_to_nonradiative_capture_eV": 2.28, "emission_peak_if_radiative_eV": 2.78, "emission_width_at_300_K_eV": 0.64}}, "ground_state": {"method": "r²SCAN", "program": "our DFT code", "energy_above_hull_meV_per_atom": 0, "magnetic_order": "none"}, "notes_on_the_results": {"notes": ["Aligned by the mean electrostatic potential, HSE06's valence-band top lies 0.72 eV below r²SCAN's, and its conduction-band bottom 0.49 eV above r²SCAN's, whose gap is 3.65 eV with the supercell's settings. These values leave out spin–orbit coupling, which hardly changes the ground state's gap. Unless it is said below, a deep level stays put while those edges move, so its depth changes by that edge's shift.", "At the level (0/−1) the hole is localised on and around one O (one with 1 Sr and 1 V neighbours). Its energy is taken from the orbital that it empties, in the distorted cell with that orbital filled, since r²SCAN would spread it out, and moves with the valence-band top from r²SCAN to HSE06.", "At a charge of −1, it has 3 O at 2.00 to 2.17 Å, where Sr had 8 O at 2.59 to 2.87 Å (of which 5 O are now 3.08 to 4.19 Å away), and lies 1.1 Å off the site. At a charge of +1, with two unpaired electrons and 63% of the atoms' spin on four O, it has 3 O at 2.00 to 2.11 Å, where Sr had 8 O at 2.59 to 2.87 Å (of which 5 O are now 3.12 to 4.28 Å away), and lies 1.3 Å off the site. At a charge of 0 the defect has the localised hole. 58% of its orbital is on one O, with 27% on another O nearby. The first O's bond to V, of 1.65 Å, lengthens by 0.08 Å, and its bond to Sr, of 2.52 Å, lengthens by 0.15 Å.", "At a charge of 0 the defect can capture an electron from the conduction-band bottom, which frees 3.63 eV. The atoms then move, by 2.7 amu^½ Å in mass-weighted distance, and give 0.85 eV to phonons, so the emission peaks at 2.78 eV. Of that relaxation, 0.27 eV is the correction for the cell's size, mostly for the ions' polarisation beyond it. The motion and its forces are only those within the cell. By the forces that set off that motion, the phonons' mean energy is 80 meV, and so the Huang–Rhys factor is 11. That makes the band 0.61 eV wide at half its height in the cold, and 0.64 eV at 300 K. The two states' parabolas cross 2.3 eV up, which is the classical barrier to capture without light. Any error in HSE06's gap passes into these energies. Stiff modes rule the phonons' mean energy, so the Huang–Rhys factor is a lower bound. The electron is taken from its band's edge, though by this method it first traps itself in this crystal, by 0.58 eV, which would lower the zero-phonon line by as much. In our tests in GaN, this method's emission peaks were 0.15 to 0.9 eV too low.", "At a charge of +1, but for the move of the valence-band top to HSE06's, holes are bound hardly more deeply than in the perfect crystal, if at all, and may lie on the host. So that charge isn't counted. By this method a hole also traps itself in the perfect crystal, by 0.51 eV, so no more than the rest of its depth binds it to the defect. Whether a charge more positive than 0 is stable isn't known, since that turns on an energy that this method can't give.", "These numbers aren't settled, and are only for information. With the Fermi level at the valence-band top, the formation energy came out at 2.00 eV at a charge of +1. Counted from the valence-band top, the runs put the level (+1/0) at 0.48 eV.", "O₂ is taken as no richer than at 1000 K and 1 bar, and all else is at 0 K. With the Fermi level less than 1.15 eV below the conduction-band bottom its energy is below zero, so it would form until it had pushed the Fermi level back."]}, "run_times": {"this_property": ["Our DFT code, HSE06 single point with band energies (24 atoms, 16 k-points, bands at 2 k-points): 61 s on 16 vCPUs (Intel Xeon).", "Our DFT code, r²SCAN single point with band energies (24 atoms, 60 k-points, bands at 4 k-points): 9 s on 16 vCPUs (Intel Xeon).", "Our DFT code, r²SCAN DFPT Γ-point phonons, permittivity and Born charges with their ground state (24 atoms, 24 k-points, further k-points of its own for the field's response): 54 s on 16 vCPUs (Intel Xeon).", "pydefect, finite-size charge corrections, 19 runs: 2 to 6 s each on 4 vCPUs, summing to 64 s.", "Its runs, timed or not, include those on the perfect crystal, and any on an element, but not those behind its hull of competing phases."]}}